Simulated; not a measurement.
{"formula": "InAs", "space_group": "P4_2/mnm", "property": "orbital make-up of the electronic states", "method": {"name": "r²SCAN+rVV10, with Löwdin's projections of the states", "program": "our DFT code", "known_error": "In our tests on 61 crystals, our DFT code and VASP agreed within 0.05 eV on a centre and 1 point on a share nine times in ten, but another choice of orbitals often changes a share by 10 to 60% of itself, and typically moves a centre by 0.1 eV, or by 0.3 for an early metal's d and 0.7 for a metal's p."}, "notes": ["Our DFT code projects the states on free atoms' orbitals, made orthogonal by Löwdin's method, and our own script averages over energy, so counts and shares are approximate.", "A shell's centre is the mean energy of the middle 80% of its filled states, over all its element's atoms, and its marks are the means around their 10% and 90% points. Its count includes its share of the bonds, so a formally empty shell has one too.", "Energies are from the valence-band top, and states are counted down to −17 eV. A shell may have gaps between its marks, so its centre is a mean and needn't be a level. Weight in a distant band can pull a mark far out, and the centre too.", "The shares of the highest filled and the lowest empty state are means over any states that are degenerate with them. Those within 0.3 eV can differ, since a flatter band nearby can outweigh that state.", "The rest of the states lies in shells that aren't named, such as most elements' outer s, or in no orbital, as between the atoms.", "These states are calculated without spin–orbit coupling, which would split In 5p."], "caution": "Some of these results are doubtful; see the notes after them.", "structure": {"cell": {"a": 7.416, "c": 4.312}, "sites": [["In", "4f", 0.1775, 0.1775, 0], ["As", "4g", 0.1816, 0.8184, 0]], "relaxed_in": "r²SCAN+rVV10", "starting_structure": "a calculated one from the Alexandria database"}, "values": {"filled_shells": {"In 5s": {"electrons_per_atom": 1.1, "centre_eV": -5.76, "lower_mark_eV": -11.1, "upper_mark_eV": -3.1}, "In 5p": {"electrons_per_atom": 1.6, "centre_eV": null, "lower_mark_eV": null, "upper_mark_eV": -1.1}, "As 4s": {"electrons_per_atom": 1.5, "centre_eV": -10.55, "lower_mark_eV": -12.3, "upper_mark_eV": -7.0}, "As 4p": {"electrons_per_atom": 3.8, "centre_eV": -2.45, "lower_mark_eV": -5.5, "upper_mark_eV": -0.8}}, "shares_within_0.3_eV_of_the_valence_band_top_percent": {"As 4p": 87, "In 5p": 11, "the rest": 2}, "shares_within_0.3_eV_of_the_conduction_band_bottom_percent": {"In 5s": 56, "As 4s": 31, "As 4p": 10, "In 5p": 2, "the rest": 1}, "shares_of_the_highest_filled_state_percent": {"As 4p": 90, "In 5p": 8, "As 4s": 1, "the rest": 2}, "shares_of_the_lowest_empty_state_percent": {"In 5s": 64, "As 4s": 35, "the rest": 1}}, "ground_state": {"method": "r²SCAN+rVV10", "program": "our DFT code", "energy_above_hull_meV_per_atom": 78, "magnetic_order": "none"}, "notes_on_the_results": {"notes": ["Part of In 5p lies far down, among the s bands, which pull its lower mark down to −10.8 eV, and can pull its centre too, which comes out at −4.06 eV, so neither is given as a value.", "At the conduction-band bottom the band is so light that few k-points lie near it, so the shares within 0.3 eV of it may be off by 10 points.", "The remaining notes are on the crystal's structure and ground state.", "The crystal lies 78 meV per atom above another structure of this formula, a measured one (COD 1537448) in space group F-43m.", "In r²SCAN+rVV10, a gap as narrow as this crystal's is often half the real one, or less."]}, "run_times": {"this_property": ["Our DFT code, r²SCAN+rVV10 single point with density of states (8 atoms, 112 k-points, 832-point k-mesh for the density of states): 15 s on 16 vCPUs (AMD EPYC)."]}}